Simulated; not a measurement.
{"formula": "YAu3In", "space_group": "Pmmn", "property": "electric field gradients and quadrupole couplings", "method": {"name": "r²SCAN", "program": "dft", "known_error": "These runs use's own PAW data, which differ from the ground state's."}, "notes": ["The gradients are for atoms at rest. Vzz is the tensor's principal value of largest size. A coupling is the size of eQVzz/h, for the isotope's tabulated quadrupole moment Q (Stone, IAEA, INDC(NDS)-0833, 2021). A site's number counts its element's sites in the structure's order.", "Spin–orbit coupling is left out, which can move the gradients at and beside Au and In. In our tests it moved some heavy elements' by next to nothing, and Bi's in Bi₂Se₃ by over half."], "caution": "Some of these results are doubtful; see the notes after them.", "values": {"sites": {"Y": {"Vzz_1e21_V_per_m2": -8.7, "asymmetry": 0.61}, "Au1": {"Vzz_1e21_V_per_m2": 10.2, "asymmetry": 0.81, "Vzz_axis": "along a", "isotope": "197Au", "quadrupole_coupling_size_MHz": 135, "highest_NQR_line_MHz": 74.7}, "Au2": {"Vzz_1e21_V_per_m2": -10.9, "asymmetry": 0.79, "Vzz_axis": "towards a neighbouring Au", "isotope": "197Au", "quadrupole_coupling_size_MHz": 144, "highest_NQR_line_MHz": 79.4}, "In": {"Vzz_1e21_V_per_m2": -11.9, "asymmetry": 0.39, "isotope": "115In", "quadrupole_coupling_size_MHz": 221, "highest_NQR_line_MHz": 36.4}}}, "structure": {"origin_choice": 2, "cell": {"a": 4.776, "b": 6.461, "c": 6.826}, "sites": [["Y", "2a", 0.25, 0.25, 0.1928], ["Au", "2b", 0.25, 0.75, 0.0582], ["Au", "4e", 0.25, 0.0387, 0.746], ["In", "2b", 0.25, 0.75, 0.4492]], "relaxed_in": "r²SCAN", "starting_structure": "a calculated one from the Alexandria database"}, "ground_state": {"method": "r²SCAN", "program": "dft", "energy_above_hull_meV_per_atom": 73, "magnetic_order": "none"}, "notes_on_the_results": {"notes": ["By Löwdin's projections in the DFT code, Au1's d orbitals hold 9.65 electrons, and dxy + dx²−y² − (dxz + dyz)/2 − dz² is −0.01, with z along the axis of Vzz; Au2's d orbitals hold 9.66 electrons, and dxy + dx²−y² − (dxz + dyz)/2 − dz² is +0.01, with z along the axis of Vzz. These counts move charge from anions to cations, so they compare only between sites with like neighbours, and to about 0.03 electron. A positive imbalance makes Vzz more positive, but uneven p orbitals, which aren't counted, often outweigh it.", "The gradient at Au1 and Au2 is less sure than the known error says. Those of linear gold(I) were 11 to 38% too small, and those of square-planar gold(III) up to 1.9 mm/s off, most of all where the measured one is near zero.", "At Y and In, a coarser mesh of k-points may change the gradient by up to a quarter, or by 0.04 × 10²¹ V/m² where it is small.", "Where the asymmetry is near 1, Vzz's sign and axis say little."]}, "run_times": {"this_property": ["r²SCAN single point with electric field gradients (10 atoms, 1,872 k-points): 2.3 min on 16 vCPUs (Intel Xeon).", "r²SCAN single point with electric field gradients on a coarser k-mesh as a check (10 atoms, 882 k-points): 98 s on 4 vCPUs (Intel Xeon).", "r²SCAN single point (10 atoms, 432 k-points): 31 s on 4 vCPUs (AMD EPYC).", "Together these used 46 vCPU-minutes."]}}